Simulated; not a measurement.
{"formula": "TaH2", "space_group": "Fm-3m", "property": "plasma frequency and Fermi velocity", "method": {"name": "r²SCAN", "program": "The DFT code and BoltzTraP2 26.3.1", "known_error": "In our tests on 28 metals, its plasma frequencies missed the measured ones by 13% in the median and were mostly too high, most of all in the magnets Fe and FeSn, at 1.7 and 2.6 times the measured."}, "notes": ["BoltzTraP2 interpolated the bands from 286 irreducible k-points. The sums over the Fermi surface are at 300 K, without spin–orbit coupling. The plasma frequency is Drude's, unscreened. All electrons are taken to have one mean free path λ, which isn't calculated. Correlations that make electrons heavier are left out.", "The remaining notes are on the crystal's structure and ground state.", "A real form can lie above another if it is made at high pressure or temperature. DFT can also misrank two forms, as r²SCAN puts rutile above anatase, and hcp Co above bcc."], "caution": "The crystal's structure or ground state is in some doubt; see the notes after the results.", "structure": {"cell": {"a": 4.511}, "sites": [["Ta", "4a", 0, 0, 0], ["H", "8c", 0.25, 0.25, 0.25]], "relaxed_in": "r²SCAN", "starting_structure": "a calculated one from the Materials Project"}, "values": {"plasma_frequency_eV": 6.5, "rms_fermi_velocity_1e5_m_per_s": 6.08, "resistivity_times_mean_free_path_1e-16_ohm_m2": 7.33}, "ground_state": {"method": "r²SCAN", "program": "dft", "energy_above_hull_meV_per_atom": 45, "magnetic_order": "none"}, "notes_on_the_results": {"notes": ["On their own k-mesh, these sums have 0.33 states per eV and atom at the Fermi level.", "The remaining notes are on the crystal's structure and ground state.", "Another structure of this formula, one from OQMD in space group P6_3mc, lies 35 meV per atom below the crystal."]}, "run_times": {"this_property": ["r²SCAN single point with band energies, 3 runs (3 atoms, 12×12×12 k-mesh): from 4 s (bands at 320 k-points) to 5 s (bands at 286 k-points) on 4 vCPUs (AMD EPYC), summing to 14 s.", "BoltzTraP2, band interpolation and Boltzmann transport, 2 runs (3 atoms, 2 bands): 8 s (120 irreducible k-points) and 8 s (286 irreducible k-points) on 4 vCPUs (AMD EPYC).", "Together these used 2.0 vCPU-minutes."]}}